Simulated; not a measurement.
{"what": "The passage of one Ga atom through monolayer 1H-WS₂ with O in place of one S of the upper face.", "series": ["Metals through monolayer 1H-WS₂ with O in place of one S of the upper face (the metal changes)", "Ga through openings in monolayer 1H-WS₂ (the opening changes)", "Ga through sheets with O in place of one chalcogen of the upper face (the sheet changes)"], "method": "Plane-wave PAW DFT in our DFT code, with a smooth cutoff about 540 eV, Gaussian smearing of 0.01 eV, a dipole correction and a search for lower electronic states at each minimum and top. Structures, and every value that names no other method, are from r²SCAN+rVV10 on Γ alone, at its own lattice constant. The values of HSE06+rVV10, rev-vdW-DF2, RPBE are single points at those structures, and not their own minima or saddles. HSE06's rVV10 has our DFT code's own fitted damping. RPBE has no dispersion. Each value under energies includes the change that r²SCAN+rVV10 gave on a Γ-centred 3×3 k-mesh. The periodic cell is neutral, with one guest, and the sheet free-standing, with no substrate, metal film or field. Energies are static, with no zero-point or thermal terms, and with collinear spin and no spin–orbit coupling.", "search": "The learned potential PET-MAD-S 1.6 proposed the structures: it dropped the atom on up to ten spots of each face (or of one, where they're alike) and put it at 16 random places in the sheet, all within 2.4 Å of the defect's middle, and relaxed 13 ways through, of which 3 had their minima relaxed in DFT. The minima and tops given here were then relaxed in r²SCAN+rVV10, with every atom free and the cell fixed, the tops by a climbing elastic band. The atom was also dropped into the widest channel in r²SCAN+rVV10 itself. The path is the lowest over all those hops, which may be joined through copies by symmetry. Hops that looked far lower than the highest weren't climbed. No path was tried on which the atom stays behind in place of one of the sheet's, so a lower route may exist.", "lab_check": "The barriers are unchecked, as we found no measured one for a metal's passage through a known opening. Against related measurements, mostly on supported sheets or bulk crystals, r²SCAN+rVV10 missed two of our marks. Taking a top under the free atom's energy plus 0.3 eV as passable, it gave 4 of 5 reported outcomes (3 of them inferred with DFT's help), but not the only one that was blocked, Au at bilayer silica. For K on graphene it gave a binding 46% (0.46 eV) stronger, and a height just over 7% lower, than those on graphite, against marks of 25% and 7%. It met our marks on 6 bond lengths in graphene's holes (1.2% off on average; 4 are EXAFS fits of N-doped carbon powders) and on adatoms' sites and magnetism (5 of 6 right, but not Co's site).", "known_errors": "The search can miss a lower path or minimum. A second one, with other random starts and twice the effort, moved 5 of 58 random cases' barriers by over 0.1 eV: one down by 0.4 eV (53%), and four up by 8 to 14%. Another learned potential led DFT to a barrier over 0.1 eV lower in 2 of 27 (by 4 to 5%), and to such a deeper minimum in 1 of 28 (by 7% of its binding). Cells about twice as large moved 10 barriers by 0.05 eV on average (1.5% of their mean, but 45% of the smallest), and their binding energies by up to 7%, though the cases that depend most on the k-mesh weren't among them. In 4 cases VASP, on the same structures, differed by up to 0.02 eV in the barrier (at most 8%) and up to 0.13 eV in the binding energy (29% of that one).", "definitions": "A minimum counts if the guest has pulled none of the sheet's atoms from its place and lies within 3.2 Å of the defect's axis, or else only where no other was found. A landing is the lowest such one that an atom dropped from that side relaxed into, which can lie within the sheet, or at which the proposed paths stopped at over 2.1 Å from the middle on that side, if the way from there has the same top. A barrier is the path's top over that landing, so it leaves out the energy to get away again afterwards. The binding energy is the free atom's and the empty sheet's, less that of the deepest minimum that counts, which needn't lie on the path. A height is over the sheet's middle plane, as that lies about the atom. The solid metal is α-Ga.", "empty_sheet": {"cell": "W27S53O1", "unstrained_lattice_constant_A": 3.17, "faces_are_alike": false, "widest_straight_channel_radius_to_the_nuclei_A": 1.78, "cell_moment_muB": {"r²SCAN+rVV10": 0.0, "HSE06+rVV10": 0.0, "rev-vdW-DF2": 0.0, "RPBE": 0.0}, "highest_filled_and_lowest_empty_level_from_the_upper_vacuum_eV": {"r²SCAN+rVV10": [-5.95, -4.04], "HSE06+rVV10": [-6.23, -3.89]}, "about": "This is the lowest form that was found from starts near the plain cut. One whose atoms have hopped to other sites could be lower.", "largest_move_as_the_opening_relaxed_A": 0.17}, "free_atom_moment_muB": {"r²SCAN+rVV10": 1.0, "HSE06+rVV10": 1.0, "rev-vdW-DF2": 1.0, "RPBE": 1.0}, "energies": {"barrier_from_above_eV": {"r²SCAN+rVV10": 5.77, "HSE06+rVV10": 5.74, "rev-vdW-DF2": 5.97, "RPBE": 5.86}, "barrier_from_below_eV": {"r²SCAN+rVV10": 5.38, "HSE06+rVV10": 5.35, "rev-vdW-DF2": 5.62, "RPBE": 5.65}, "binding_energy_eV": {"r²SCAN+rVV10": 1.34, "HSE06+rVV10": 1.38, "rev-vdW-DF2": 1.22, "RPBE": 0.51}, "top_over_the_free_atom_eV": {"r²SCAN+rVV10": 4.43, "HSE06+rVV10": 4.36, "rev-vdW-DF2": 4.75, "RPBE": 5.35}, "deepest_minimum_over_the_solid_metal_eV": {"r²SCAN+rVV10": 1.69}, "top_over_the_solid_metal_eV": {"r²SCAN+rVV10": 7.46}, "deepest_minimum_over_an_adatom_on_the_perfect_sheet_eV": {"r²SCAN+rVV10": -0.38, "HSE06+rVV10": -0.38, "rev-vdW-DF2": -0.34, "RPBE": -0.21}, "top_over_an_adatom_on_the_perfect_sheet_eV": {"r²SCAN+rVV10": 5.39, "HSE06+rVV10": 5.36, "rev-vdW-DF2": 5.63, "RPBE": 5.65}}, "agreement": {"barrier_from_above": "The 4 functionals span 0.23 eV (4% of r²SCAN+rVV10's value), and agree on the sign.", "binding_energy": "The 4 functionals span 0.87 eV (65% of r²SCAN+rVV10's value), and agree on the sign.", "top_over_the_free_atom": "The 4 functionals span 0.99 eV (22% of r²SCAN+rVV10's value), and agree on the sign."}, "rates": {"about": "log₁₀ of the passages a second of an atom at the upper landing, by Arrhenius's law with an assumed, and not calculated, attempt frequency of 10¹³ per second. It leaves out getting away on the far side, and the atom's leaving by easier ways.", "at_100_C": {"r²SCAN+rVV10": -64.9, "HSE06+rVV10": -64.5, "rev-vdW-DF2": -67.6, "RPBE": -66.1, "spread_in_decades": 3.1}, "at_400_C": {"r²SCAN+rVV10": -30.2, "HSE06+rVV10": -30.0, "rev-vdW-DF2": -31.7, "RPBE": -30.9, "spread_in_decades": 1.7}}, "landing_from_above": {"height_A": 3.03, "nearest_neighbours_A": {"O": [2.06], "W": [3.25]}, "guest_hirshfeld_moment_muB": 0.0, "guest_bader_charge_e": 0.77, "largest_move_of_a_sheet_atom_A": 0.04, "cell_moment_muB": {"r²SCAN+rVV10": 1.0, "HSE06+rVV10": 1.0, "rev-vdW-DF2": 1.0, "RPBE": 1.0}, "about_the_moments": "On the finer k-mesh r²SCAN+rVV10 gives the cell 0.56 μB, so these moments, and the splitting of any levels, come partly from the coarser one.", "highest_filled_and_lowest_empty_level_from_the_upper_vacuum_eV": {"r²SCAN+rVV10": [-3.89, -3.82], "HSE06+rVV10": [-3.92, -3.66]}}, "landing_from_below": {"height_A": -3.47, "nearest_neighbours_A": {"S": [2.65, 2.65, 2.68], "W": [3.45]}, "guest_hirshfeld_moment_muB": 0.0, "guest_bader_charge_e": 0.68, "largest_move_of_a_sheet_atom_A": 0.05, "cell_moment_muB": {"r²SCAN+rVV10": 1.0, "HSE06+rVV10": 1.0, "rev-vdW-DF2": 1.0, "RPBE": 1.0}, "about_the_moments": "On the finer k-mesh r²SCAN+rVV10 gives the cell 0.56 μB, so these moments, and the splitting of any levels, come partly from the coarser one.", "highest_filled_and_lowest_empty_level_from_the_upper_vacuum_eV": {"r²SCAN+rVV10": [-4.16, -4.07], "HSE06+rVV10": [-4.22, -3.93]}}, "top_of_the_path": {"height_A": -1.41, "nearest_neighbours_A": {"S": [2.1, 2.32], "W": [2.35, 2.8]}, "guest_hirshfeld_moment_muB": 0.01, "guest_bader_charge_e": 0.79, "sheet_bonds_opened": ["O–W from 2.06 to 3.09 Å", "S–W from 2.41 to 4.23 Å"], "largest_move_of_a_sheet_atom_A": 1.1, "cell_moment_muB": {"r²SCAN+rVV10": 1.0, "HSE06+rVV10": 1.0, "rev-vdW-DF2": 1.0, "RPBE": 1.0}, "highest_filled_and_lowest_empty_level_from_the_upper_vacuum_eV": {"r²SCAN+rVV10": [-5.46, -5.0], "HSE06+rVV10": [-5.74, -4.86]}, "energy_of_bending_the_sheet_alone_eV": 7.84}, "path": {"about": "From above to below, in r²SCAN+rVV10, without the finer mesh. Energies count from the landing from above, and the images' include the smearing's entropy.", "steps": [{"minimum_eV": 0.0, "height_A": 3.03, "nearest_neighbours_A": {"O": [2.06], "W": [3.25]}}, {"hop": "climbed", "top_eV": 5.73, "images_height_A": [3.03, 2.94, 2.51, 1.99, 1.44, 1.18, 0.74, 0.25, -0.05], "images_eV": [0.0, 0.34, 0.97, 2.19, 4.49, 5.73, 5.52, 5.25, 5.18], "images_cell_moment_muB": [1.0, 1.0, 1.0, 1.0, 1.0, 1.0, 1.0, 1.0, 1.0]}, {"minimum_eV": 5.18, "height_A": -0.05, "nearest_neighbours_A": {"O": [1.88], "S": [2.25], "W": [2.33, 2.51, 2.83, 2.99]}}, {"hop": "climbed", "top_eV": 5.83, "images_height_A": [-0.05, -0.34, -0.87, -1.41, -1.74, -2.44, -3.18, -3.47], "images_eV": [5.18, 5.26, 5.56, 5.83, 4.54, 3.05, 1.09, 0.39], "images_cell_moment_muB": [1.0, 1.0, 1.0, 1.0, 1.0, 1.0, 1.0, 1.0]}, {"minimum_eV": 0.39, "height_A": -3.47, "nearest_neighbours_A": {"S": [2.65, 2.65, 2.68], "W": [3.45]}}], "crosses_this_far_from_the_axis_A": 1.1, "higher_paths_tops_eV": [5.99, 6.45]}, "structures": {"about": "Cartesian positions in Å, from r²SCAN+rVV10, of the guest and of 24 of the sheet's atoms about its way.", "cell": [[14.265, 8.236, 0.0], [-14.265, 8.236, 0.0], [0.0, 0.0, 17.0]], "empty": ["W 3.15 -1.82 -0.02", "W 1.52 0.88 -0.08", "S 3.10 0.01 1.53", "S 3.17 0.01 -1.59", "W 4.74 0.92 0.00", "W -1.52 0.88 -0.08", "O 0.00 0.00 1.01", "S 0.00 0.00 -1.73", "W -3.16 3.64 0.00", "S -1.55 2.68 1.53", "S -1.60 2.74 -1.59", "W 0.00 3.64 -0.02", "S 1.55 2.68 1.53", "S 1.60 2.74 -1.59", "W 3.16 3.64 0.00", "S 4.74 2.74 1.57", "W -3.15 -1.82 -0.02", "S -1.54 -2.68 1.53", "S -1.57 -2.75 -1.59", "W 0.00 -1.76 -0.08", "S 1.54 -2.68 1.53", "S 1.57 -2.75 -1.59", "S -3.10 0.01 1.53", "S -3.17 0.01 -1.59"], "landing_from_above": ["Ga 0.60 0.35 2.98", "W 3.15 -1.83 -0.02", "W 1.55 0.89 -0.09", "S 3.11 -0.01 1.54", "S 3.18 0.01 -1.58", "W 4.75 0.93 0.00", "W -1.55 0.90 -0.08", "O 0.00 0.00 1.04", "S 0.00 0.00 -1.69", "W -3.17 3.65 0.00", "S -1.56 2.69 1.54", "S -1.60 2.75 -1.59", "W -0.01 3.64 -0.02", "S 1.55 2.70 1.54", "S 1.60 2.75 -1.58", "W 3.18 3.65 0.00", "S 4.75 2.74 1.57", "W -3.15 -1.82 -0.02", "S -1.55 -2.69 1.53", "S -1.58 -2.76 -1.59", "W 0.00 -1.79 -0.08", "S 1.55 -2.70 1.54", "S 1.58 -2.76 -1.59", "S -3.11 0.00 1.53", "S -3.18 0.01 -1.59"], "landing_from_below": ["Ga 1.69 0.98 -3.54", "W 3.14 -1.84 -0.03", "W 1.52 0.88 -0.10", "S 3.10 0.01 1.51", "S 3.20 0.00 -1.59", "W 4.76 0.94 0.00", "W -1.54 0.90 -0.09", "O 0.00 0.00 0.96", "S -0.04 -0.02 -1.75", "W -3.17 3.65 0.00", "S -1.56 2.68 1.53", "S -1.62 2.75 -1.60", "W -0.03 3.64 -0.03", "S 1.56 2.68 1.50", "S 1.60 2.77 -1.59", "W 3.19 3.65 0.00", "S 4.75 2.74 1.57", "W -3.15 -1.82 -0.03", "S -1.54 -2.68 1.53", "S -1.58 -2.77 -1.59", "W 0.00 -1.78 -0.09", "S 1.54 -2.69 1.53", "S 1.57 -2.78 -1.60", "S -3.09 0.01 1.53", "S -3.19 0.01 -1.59"], "top_of_the_path": ["Ga 0.79 1.05 -1.61", "W 3.24 -1.89 0.00", "W 2.48 1.43 -0.03", "S 3.24 -0.08 1.62", "S 3.46 -0.15 -1.60", "W 4.98 0.72 0.08", "W -1.67 0.82 -0.29", "O -0.12 -0.11 0.61", "S -0.57 -0.38 -2.33", "W -3.17 3.62 -0.04", "S -1.53 2.58 1.38", "S -1.67 2.78 -1.71", "W -0.04 3.71 -0.12", "S 1.52 2.87 1.56", "S 1.65 3.19 -1.82", "W 3.12 3.93 0.05", "S 4.71 2.72 1.58", "W -3.24 -1.86 -0.10", "S -1.60 -2.69 1.45", "S -1.72 -2.91 -1.67", "W -0.15 -1.83 -0.24", "S 1.46 -2.60 1.45", "S 1.60 -2.74 -1.61", "S -3.10 -0.02 1.44", "S -3.39 -0.04 -1.69"]}, "run_times": ["relaxation with r²SCAN+rVV10 in our DFT code (3 atoms): 5 s on 8 vCPUs (AMD EPYC).", "starting structures, relaxed by the learned potential PET-MAD-S 1.6 (81 atoms): 51 s on 4 vCPUs (AMD EPYC).", "r²SCAN+rVV10 relaxations in our DFT code, with searches for lower electronic states, 16 runs (81 to 82 atoms): 87 to 4,115 s each on 16 vCPUs (AMD EPYC, Intel Xeon).", "a search for resting places and paths, by the learned potential PET-MAD-S 1.6 (82 atoms): 1,548 s on 8 vCPUs (Intel Xeon).", "r²SCAN+rVV10 climbing elastic band in our DFT code, with a search for lower electronic states at its top, 6 runs (82 atoms): 1,391 to 4,419 s each on 16 vCPUs (AMD EPYC, Intel Xeon).", "single points in our DFT code, with searches for lower electronic states, by r²SCAN+rVV10, rev-vdW-DF2, RPBE, 5 runs (1 to 82 atoms): 339 to 2,997 s each on 16 vCPUs (AMD EPYC, Intel Xeon).", "HSE06+rVV10 single point in our DFT code, started from r²SCAN+rVV10's, with searches for lower electronic states, 3 runs (82 atoms): 39 to 103 s each on one H100.", "single points in our DFT code, with searches for lower electronic states, by r²SCAN+rVV10 (81 atoms): 399 s on 16 vCPUs (Intel Xeon).", "HSE06+rVV10 single point in our DFT code, started from r²SCAN+rVV10's, with searches for lower electronic states, 2 runs (1 to 81 atoms): 23 to 33 s each on one H200.", "r²SCAN+rVV10 relaxation of the solid metal in our DFT code (4 atoms): 34 s on 8 vCPUs (AMD EPYC)."]}